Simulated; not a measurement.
{"formula": "Li2AgUBr8", "space_group": "P-1", "property": "orbital make-up of the electronic states", "method": {"name": "r²SCAN+U (U = 1 eV on uranium), with Löwdin's projections of the states", "program": "dft", "known_error": "We haven't tested it with a U on an f shell, and without a U another choice of orbitals often changes a share by 10 to 60% of itself, and typically moves a centre by 0.1 eV, or by 0.3 for an early metal's d and 0.7 for a metal's p."}, "notes": ["The DFT code projects the states on free atoms' orbitals, made orthogonal by Löwdin's method, and our own script averages over energy, so counts and shares are approximate.", "A shell's centre is the mean energy of the middle 80% of its filled states, over all its element's atoms, and its marks are the means around their 10% and 90% points. Its count includes its share of the bonds, so a formally empty shell has one too.", "Energies are from the valence-band top, and states are counted down to −12 eV, or −17 for U 6d and Br 4p. A shell may have gaps between its marks, so its centre is a mean and needn't be a level. Weight in a distant band can pull a mark far out, and the centre too.", "The U lowers the filled states of the shell that it acts on and raises the empty ones, so these figures depend on its size.", "In reality the 5f states of U are much changed by spin–orbit coupling and by correlation, which are left out, so their figures are only a rough guide.", "The shares of the highest filled and the lowest empty state are means over any states that are degenerate with them. Those within 0.3 eV can differ, since a flatter band nearby can outweigh that state.", "The rest of the states lies in shells that aren't named, such as most elements' outer s, or in no orbital, as between the atoms. Most metals' empty p shells aren't projected on, so their neighbours' counts and shares take in part of that weight.", "The d shell of U is wide enough to take in part of the neighbours' states, so its weight in the filled states can be too high.", "These states are calculated without spin–orbit coupling, which would split Br 4p.", "The remaining notes are on the crystal's structure and ground state.", "The ground state's moments on uranium are the spins alone, without the orbital moments that spin–orbit coupling brings. The real moments on uranium, and their order, may be quite different, or they may vanish.", "In our tests on UO₂, CeO₂ and CeF₃, the gap in r²SCAN+U was about 1 to 3 eV too narrow (against the measured gaps in Chen and Kaltsoyannis, J. Phys. Chem. C 126, 11426, 2022; Lukens et al., Chemical Science, 2023; and Itoh et al., Journal of Luminescence, 2009).", "r²SCAN+U can choose the wrong magnetic order, or give one to a crystal that really has none."], "caution": "The crystal's structure or ground state is in some doubt; see the notes after the results.", "structure": {"cell": {"a": 6.758, "b": 7.127, "c": 9.365, "alpha": 64.04, "beta": 78.94, "gamma": 71.47}, "sites": [["Li", "2i", 0.437, 0.5265, 0.8345], ["Ag", "1a", 0, 0, 0], ["U", "1g", 0, 0.5, 0.5], ["Br", "2i", 0.0914, 0.8799, 0.342], ["Br", "2i", 0.089, 0.4766, 0.7823], ["Br", "2i", 0.3816, 0.805, 0.9442], ["Br", "2i", 0.4015, 0.2947, 0.4526]], "relaxed_in": "r²SCAN+U (U = 1 eV on uranium)", "starting_structure": "a calculated one from the Alexandria database"}, "values": {"filled_shells": {"Ag 4d": {"electrons_per_atom": 9.9, "centre_eV": -1.97, "lower_mark_eV": -3.2, "upper_mark_eV": -0.6}, "U 6d": {"electrons_per_atom": 2.5, "centre_eV": null, "lower_mark_eV": null, "upper_mark_eV": -2.3}, "U 5f": {"electrons_per_atom": 2.7, "centre_eV": -1.73, "lower_mark_eV": -2.5, "upper_mark_eV": -1.2}, "Br 4p": {"electrons_per_atom": 5.3, "centre_eV": -2.15, "lower_mark_eV": -3.5, "upper_mark_eV": -0.9}}, "shares_within_0.3_eV_of_the_valence_band_top_percent": {"Br 4p": 47, "Ag 4d": 38, "U 5f": 5, "U 6d": 2, "the rest": 8}, "shares_within_0.3_eV_of_the_conduction_band_bottom_percent": {"U 5f": 71, "Br 4p": 26, "Ag 4d": 1, "the rest": 2}, "shares_of_the_highest_filled_state_percent": {"Br 4p": 51, "Ag 4d": 37, "U 5f": 6, "the rest": 6}, "shares_of_the_lowest_empty_state_percent": {"U 5f": 76, "Br 4p": 22, "the rest": 2}}, "ground_state": {"method": "r²SCAN+U", "program": "dft", "energy_above_hull_meV_per_atom": 42, "magnetic_order": "antiferromagnetic", "kind_of_order_is_decided_in_this_method": false}, "notes_on_the_results": {"notes": ["Part of U 6d lies far down, among the s bands, which pull its lower mark down to −14.6 eV, and can pull its centre too, which comes out at −4.85 eV, so neither is given as a value.", "The remaining notes are on the crystal's structure and ground state.", "Started from a learned potential's guess instead, DFT relaxes the crystal into another form, with space group P2/m and 30.91 Å³ per atom, which is 13 meV per atom lower, and which the energy above the hull doesn't count.", "The magnetic order is undecided, since the lowest states are too close to rank with confidence.", "The electrons with a U may settle in several states, and this is the lowest that a search found in this cell."]}, "run_times": {"this_property": ["r²SCAN+U single point with density of states (24 atoms, 60 k-points, 315-point k-mesh for the density of states, spin-polarised): 3.4 min on 16 vCPUs (Intel Xeon)."]}}